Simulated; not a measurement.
{"formula": "SmMn4Co8", "space_group": "I4/mmm", "property": "electric field gradients and quadrupole couplings", "method": {"name": "r²SCAN", "program": "our DFT code", "known_error": "In our tests on 74 crystals, none a known magnet or with a U, 83 quadrupole couplings lay typically 10% from the measured ones, but small ones can be far off, and in four salts with nearly degenerate d orbitals Fe's Mössbauer splittings were mostly 1.6 to 3 times too large."}, "notes": ["The gradients are for atoms at rest. Vzz is the tensor's principal value of largest size. A coupling is the size of eQVzz/h, for the isotope's tabulated quadrupole moment Q (Stone, IAEA, INDC(NDS)-0833, 2021). A site's number counts its element's sites in the structure's order.", "The gradients are those of the magnetic state, whose order, uneven filling of the orbitals or slight distortion can give a site a gradient or an asymmetry that the structure's symmetry forbids. Where it makes a site's atoms differ, the largest is given. An NQR line leaves out the hyperfine field of that order, which would split it.", "In our tests on five metals of lanthanides with 4f in the core, each relaxed in both codes, our DFT code's and VASP's gradients at atoms other than the lanthanide and Pt differed by up to a quarter, and small ones and their asymmetries by more.", "Any hyperfine field from the 4f moments of Sm is left out.", "The remaining notes are on the crystal's structure and ground state.", "Sm is calculated as trivalent, with its 4f electrons held in the core, so their moment and levels are left out. Its PAW file is pslibrary's, regenerated with an added f projector that was set by agreement with VASP.", "r²SCAN puts the magnetic metals Cr, Fe and Co too low in energy beside many of their compounds, so one that has been made can seem unstable, most of all where that element is among its competing phases.", "r²SCAN can give a metal moments that are too large, or that the real one lacks, and can choose the wrong order."], "caution": "Some of these results are doubtful; see the notes after them.", "values": {"sites": {"Sm": {"Vzz_1e21_V_per_m2": null}, "Mn": {"Vzz_1e21_V_per_m2": 3.85, "asymmetry": 0.56, "isotope": "55Mn", "quadrupole_coupling_size_MHz": 30.7, "highest_NQR_line_MHz": 8.73}, "Co1": {"Vzz_1e21_V_per_m2": -6.45, "asymmetry": 0.41, "Vzz_axis": "at right angles to c", "isotope": "59Co", "quadrupole_coupling_size_MHz": 65.5, "highest_NQR_line_MHz": 13.8}, "Co2": {"Vzz_1e21_V_per_m2": -6.55, "asymmetry": 0.26, "Vzz_axis": "at right angles to c", "isotope": "59Co", "quadrupole_coupling_size_MHz": 66.6, "highest_NQR_line_MHz": 14.2}}}, "structure": {"cell": {"a": 8.273, "c": 5.032}, "sites": [["Sm", "2a", 0, 0, 0], ["Mn", "8f", 0.25, 0.25, 0.25], ["Co", "8i", 0.3628, 0, 0], ["Co", "8j", 0.2742, 0.5, 0]], "relaxed_in": "r²SCAN", "starting_structure": "a calculated one from the Materials Project"}, "ground_state": {"method": "r²SCAN", "program": "our DFT code", "energy_above_hull_meV_per_atom": 209, "magnetic_order_without_4f_moments": "ferromagnetic"}, "notes_on_the_results": {"notes": ["In 10²¹ V/m², Vzz comes out as +1.82 (asymmetry 0.00) at Sm. That isn't given as a value, since the 4f electrons are frozen as a round shell, which leaves out their own gradient.", "By Löwdin's projections, Co1's d orbitals hold 7.75 electrons, and dxy + dx²−y² − (dxz + dyz)/2 − dz² is −0.10, with z along the axis of Vzz; Co2's d orbitals hold 7.77 electrons, and dxy + dx²−y² − (dxz + dyz)/2 − dz² is −0.15, with z along the axis of Vzz. These counts move charge from anions to cations, so they compare only between sites with like neighbours, and to about 0.03 electron. A positive imbalance makes Vzz more positive, but uneven p orbitals, which aren't counted, often outweigh it.", "At Mn, a coarser mesh of k-points may change the gradient by up to a quarter, or by 0.04 × 10²¹ V/m² where it is small."]}, "run_times": {"this_property": ["Our DFT code, r²SCAN single point with electric field gradients, 2 runs (13 atoms, spin-polarised): 42 s (500 k-points) and 91 s (1,215 k-points) on 16 vCPUs (AMD EPYC).", "Our DFT code, r²SCAN single point (13 atoms, 500 k-points, spin-polarised): 40 s on 16 vCPUs (AMD EPYC).", "Together these used 46 vCPU-minutes."]}}